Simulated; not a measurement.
{"formula": "Y3Ir2PdSn3", "space_group": "P-62m", "property": "surface energy and work function", "of": {"face": "(1 0 -1 0)", "termination": "half a plane of YPdSn, with Sn at 1.75 Å beneath it as cut"}, "method": {"name": "r²SCAN on a slab", "program": "dft", "known_error": "In our r²SCAN tests, work functions were 0.2 eV too low on average and up to 0.7 (37 faces of 16 crystals), and five elements' mean surface energies within 21% of measurement; compounds' are untested."}, "notes": ["The surface stress is rough: in our test on one face of a metal, it went from 0.8 to 1.9 N/m with the mesh and the thickness.", "The cut leaves half of one plane on each side, and a face that ends in a whole plane can have very different values.", "The slab is bare and stoichiometric. A learned potential (PET-OMat) chose its cut and starting positions, from which r²SCAN relaxed it. A reconstruction may have been missed, and no other thickness was tried.", "The values leave out spin–orbit coupling."], "values": {"surface_energy_J_per_m2": 1.32, "work_function_eV": 3.84, "tensile_surface_stress_averaged_over_directions_N_per_m": 1.3, "outer_atoms_move_out_from_slab_middle_A": {"Y": -0.31, "Sn": 0.13, "Pd": -0.22}}, "structure": {"cell": {"a": 7.567, "c": 3.848}, "sites": [["Y", "3f", 0.4062, 0, 0], ["Ir", "2d", "1/3", "2/3", 0.5], ["Pd", "1a", 0, 0, 0], ["Sn", "3g", 0.733, 0, 0.5]], "relaxed_in": "r²SCAN", "starting_structure": "a calculated one from the Open Quantum Materials Database", "slab": {"atoms": 36, "thickness_A": 13.1, "surface_cell": {"a": 3.85, "b": 15.13, "gamma": 90.0}}}, "ground_state": {"method": "r²SCAN", "program": "dft", "energy_above_hull_meV_per_atom": 21, "magnetic_order": "none"}, "notes_on_the_results": {"notes": ["The cut breaks 13.7 Y–Sn (3.32 Å), 6.9 Pd–Sn (2.79 Å), 6.9 Y–Ir (3.00 Å), 6.9 Y–Pd (3.07 Å) and 3.4 Ir–Sn (2.81 Å) bonds per nm², for the two new faces together.", "Another cut of this face gives 1.32 J/m², as the mean of its two sides."]}, "run_times": {"this_property": ["The learned potential PET-OMat, first guess at the structure, which DFT may not use (9 atoms): 11 s on 4 vCPUs (AMD EPYC).", "The learned potential PET-OMat, screening and relaxations of candidate slabs, 3 runs (at most 112 atoms): from 19 s (1 face) to 3.7 min (11 faces) on 16 vCPUs, summing to 4.8 min.", "r²SCAN relaxation in a fixed cell, 4 runs (cell with vacuum): from 32 s (18 atoms, 50 k-points, 5 steps) to 1.8 min (36 atoms, 30 k-points, 6 steps) on 16 vCPUs (Intel Xeon), summing to 4.6 min.", "r²SCAN single point, 5 runs: from 22 s (18 atoms, 120 k-points, cell with vacuum) to 3.6 min (18 atoms, 600 k-points) on 16 vCPUs, summing to 6.9 min.", "r²SCAN single point, 3 runs (9 atoms): from 36 s (1,088 k-points) to 2.5 min (1,225 k-points) on 4 vCPUs (Intel Xeon), summing to 5.4 min.", "Together these used 4.7 vCPU-hours.", "These runs were for 4 cuts of its faces together."]}}